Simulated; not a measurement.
{"fragment": "COOH", "formula": "CHO2", "covered_by": "CO*, 10 in the cell, or 9.8 a nm²", "face": "Ru(0001)", "about": "Part of a network of reactions for the thermal atomic layer deposition of Ru on itself. The slab was cut from the crystal at rev-vdW-DF2's lattice (a = 2.711, c = 4.276 Å), and is 6.4 Å thick, with its lowest 50% of atoms held. In rev-vdW-DF2's tests of this slab with Cl, CO and an adatom, a finer k-mesh than the energies' moved an energy of adsorption by up to 0.01 eV (0.5%), a wider cell (where the site was the same) by 0.01 eV (0.6%), and more held layers by 0.07 eV (3.3%), where the percentages are of those energies' mean size.", "method": "Plane-wave PAW DFT in our DFT code. rev-vdW-DF2 made the structures and vibrations, from starts that learned potentials proposed, and r²SCAN+rVV10, optB88-vdW and RPBE are single points on those structures. optB88-vdW is close kin to rev-vdW-DF2, so their agreement shows little. RPBE has no dispersion, so it binds large fragments too weakly, to the slab and to each other. A star marks what is adsorbed. Energies are electronic, with no zero-point energy unless they say so. PET-MAD ran with D3 dispersion. The slab is Ru64, with its lowest 32 atoms held, in a cell of 1.02 nm² by 22.5 Å, with a dipole correction. Its k-mesh is 2×2 shifted for structures and 3×3 shifted for energies, which are extrapolated from a Gaussian smearing of 0.2 eV. Each energy had a search for lower electronic states. rev-vdW-DF2's also tested for a magnet, and the other methods have spin only where it found one. In a bond or a structure the slab's atoms are marked (s) and the layer's (l), and z is from the slab's highest atom under the layer alone. Atoms count as bonded within 1.22 times the sum of their covalent radii plus 0.1 Å, and hollows of different stacking aren't told apart. Wavenumbers are with the slab held still, so by the reduced mass the stretch of a bond to one of its atoms is too low, by up to about half where that atom is much the lighter. The layer is held still too, so the stretch of a heavy atom's bond to one of its light atoms can be several times too low. The layer's copies are spectators, and whatever the equation names is added to them. Every structure has that same count, which stay whole on the slab but are arranged anew, and its energy is taken against the layer alone, as its own search arranged it, which needn't be the lowest way. What is added can squeeze the spectators into the rest of a small cell, which can cost more than on a wide face at this coverage. Only a metal atom that is added, bare or in a complex, may bond to spectators, and not if one of its ligands is their like. Any other bond to one counts as another species, and so as another step. Whether such a layer would form, or last at a process's temperature, isn't tested here.", "the_layer_alone_in_rev-vdW-DF2": {"copies_by_their_bonds": {"C to 3 Ru": 7, "C to 1 Ru": 3}}, "known_errors": ["Against 9 binding energies of H, O and small molecules on Ru, Rh and Ir, derived from measurements, the mean absolute error was 0.33 eV (29% of the mean size) in rev-vdW-DF2, 0.49 (43%) in r²SCAN+rVV10, 0.33 (29%) in optB88-vdW and 0.29 (25%) in RPBE. In rev-vdW-DF2, all of them were too strong. RPBE's error is mostly that of NH₃ and two alkanes, which it binds too weakly or not at all. In rev-vdW-DF2, 7 differences between them of over 0.2 eV (0.61 on average) were 25% off, and 100% had the right sign. So rev-vdW-DF2 missed our pass mark (0.2 eV and 25%, with differences under 50% off and 85% right in sign). Trends between faces are barely tested. No measured case had a halogen, a precursor or a large ligand, or was on Mo or a compound.", "That check is of clean faces. Among spectators only two values were checked, water's binding among O on Ru and CO's barrier to burning among O on Rh (with 0.44 of a layer, against the measured 0.5), and the mean absolute error was 0.18 eV (20% of the mean size) in rev-vdW-DF2, 0.33 (37%) in r²SCAN+rVV10, 0.18 (21%) in optB88-vdW and 0.27 (30%) in RPBE. These are too few for a pass.", "A lower arrangement may exist. A fragment that is no step's reactant has seldom had such a start.", "Of 161 random states and tops on covered faces, a search twice as long from another seed found one lower by over 0.1 eV for 29 (18%), by 1.12 eV at most, and only a higher one for 25. It found one for 1 of the 2 that had none.", "In 14 random cases with no spin in the narrower cells, VASP's r²SCAN+rVV10 gave the saddles' heights over their two ends within 0.008 eV of this program's on average (1.0% of their mean size), and 0.04 eV at worst."], "search": "The learned potential PET-MAD relaxed 72 starts, and then 32 changes to the lowest. Some were set aside, as it bonded to a spectator (21 starts); it broke up (1 start). Another learned potential relaxed the lowest again. DFT relaxed 5 of the proposed structures.", "reaction": "2 H2O(g) + CH4(g) → COOH* + 3.5 H2(g)", "its_energy_eV": {"covered": {"rev-vdW-DF2": 1.25, "r²SCAN+rVV10": 1.37, "optB88-vdW": 1.19, "RPBE": 2.64, "range": "1.45 eV, 90% of their mean size (0.18 eV without RPBE)", "signs": "agree"}, "clean": {"rev-vdW-DF2": 1.01, "r²SCAN+rVV10": 1.11, "optB88-vdW": 0.96, "RPBE": 1.88}}, "rise_from_the_clean_face_eV": {"rev-vdW-DF2": 0.23, "r²SCAN+rVV10": 0.27, "optB88-vdW": 0.23, "RPBE": 0.76, "range": "0.53 eV, 142% of their mean size (0.04 eV without RPBE)", "signs": "agree"}, "in_rev-vdW-DF2": {"bonded": "O to 1 Ru; C to 2 Ru", "bonded_on_the_clean_face": "O to 1 Ru; C to 1 Ru", "bonds_to_the_slab_Å": {"O1–Ru(s)": [2.13], "C2–Ru(s)": [2.09, 2.42]}, "own_bonds_Å": {"O1–C2": 1.28, "C2–O3": 1.33, "O3–H4": 0.99}, "bader_charge_e": -0.34, "bader_charges_e": {"O1": -1.05, "C2": 1.18, "O3": -1.06, "H4": 0.59}, "work_function_eV": {"the_layer_alone": 6.91, "with_it": 6.52}, "wavenumbers_cm-1": "124 151 216 253 312 339 579 657 1072 1275 1366 3489", "to_the_nearest_spectators_Å": ["C2–C(l) 2.67", "C2–C(l) 3.08", "O1–C(l) 3.20"], "structure_Å": "O1 0.00 0.00 1.91; C2 0.98 0.80 1.72; O3 1.77 1.12 2.75; H4 1.48 0.63 3.56; Ru(s) -0.50 -0.30 -0.13; Ru(s) 2.20 -0.29 -0.07; Ru(s) 0.85 2.00 0.02; C(l) -0.61 2.92 1.44; C(l) 2.20 -2.02 1.42; C(l) -0.53 -3.13 1.54"}, "run_times": ["a search for a fragment's layers with the learned potential PET-MAD (104 atoms): 2,716 s on 16 vCPUs (AMD EPYC).", "anneals by molecular dynamics, and relaxations with a learned potential, and not DFT (84 atoms): 67 s on one shared H100.", "relaxations with a learned potential, and not DFT, 2 runs (84 to 88 atoms): 2 to 3 s each on one shared H100.", "rev-vdW-DF2 relaxation of a slab in our DFT code, 9 runs (84 to 88 atoms): 60 to 350 s each on 16 vCPUs (AMD EPYC, Intel Xeon).", "rev-vdW-DF2 single point on a slab in our DFT code, with a search for lower electronic states, 3 runs (84 to 88 atoms): 22 to 424 s each on 16 vCPUs (AMD EPYC, Intel Xeon).", "a search for a fragment's poses with the learned potential PET-MAD (68 atoms): 152 s on 16 vCPUs (AMD EPYC).", "a search for a fragment's poses among spectators with the learned potential PET-MAD (88 atoms): 446 s on 16 vCPUs (AMD EPYC).", "r²SCAN+rVV10 single point on a slab in our DFT code, with a search for lower electronic states, 2 runs (84 to 88 atoms): 137 to 508 s each on 16 vCPUs (AMD EPYC, Intel Xeon).", "optB88-vdW single point on a slab in our DFT code, with a search for lower electronic states, 2 runs (84 to 88 atoms): 42 to 66 s each on 16 vCPUs (AMD EPYC).", "RPBE single point on a slab in our DFT code, with a search for lower electronic states, 2 runs (84 to 88 atoms): 32 to 57 s each on 16 vCPUs (AMD EPYC, Intel Xeon).", "rev-vdW-DF2 force constants of an adsorbate by finite differences in our DFT code (88 atoms): 615 s on 16 vCPUs (Intel Xeon)."]}